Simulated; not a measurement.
{"formula": "Sc6Ag5Al", "space_group": "Cmmm", "property": "optical response and colour of a metal", "method": {"name": "r²SCAN", "program": "dft", "known_error": "In our tests on 21 metals, its reflectance near 633 nm missed the measured one by 4 percentage points in the median, but by 19 to 28 in copper, TiN and AuAl₂, and in an earlier test by 38 in VN."}, "notes": ["The spectrum is that of independent particles, without local fields or spin–orbit coupling. The free electrons' damping isn't calculated, but taken as 0.1 eV. The transitions between bands are smeared by 0.1 eV, and their lifetimes, which would smooth peaks and dips, are left out.", "A reflectance is a flat surface's at normal incidence, and the colour is that of its mirror reflection in daylight. They and ε are means over polarisations. The film is free-standing and has that mean ε, and the sunlight is AM1.5G. The sphere is far smaller than the wavelength, and a value for a range is a mean over photon energy.", "r²SCAN puts the filled d bands of Ag too high, so any transitions from them begin too low, in a true metal by some tenths of an eV.", "The lowest plasmon is taken as the first energy at which ε₁ rises through zero with an ε₂ under 2, or under 5 if that zero is sharp. The strongest peak of energy loss can lie far higher. Over 8 eV ε₁ often grazes zero, so the plasmon can be many eV wide, and another zero could have counted. Its energy hasn't been tested against measurement."], "structure": {"cell": {"a": 4.818, "b": 14.49, "c": 6.843}, "sites": [["Sc", "4k", 0, 0, 0.2466], ["Sc", "8n", 0, 0.3325, 0.2514], ["Ag", "2b", 0.5, 0, 0], ["Ag", "4i", 0, 0.1684, 0], ["Ag", "4j", 0, 0.1586, 0.5], ["Al", "2c", 0.5, 0, 0.5]], "relaxed_in": "r²SCAN", "starting_structure": "a guess, made by putting other elements into a known structure and scaling its cell"}, "values": {"unscreened_plasma_energy_of_free_electrons_eV": 3.44, "least_unscreened_plasma_energy_over_polarisations_eV": 3.16, "polarisation_of_plasmon_and_onset": "along c", "lowest_plasmon_eV": 11.49, "interband_onset_eV": null, "reflectance_percent": {"450 nm": 42, "550 nm": 40, "633 nm": 46, "650 nm": 47}, "permittivity_at_633_nm": {"ε1": -1.8, "ε2": 9.4}, "interband_ε2": {"0.5 eV": 72, "0.75 eV": 26, "1 eV": 15, "1.25 eV": 14, "1.5 eV": 12, "2 eV": 9.2, "3 eV": 8.0, "5 eV": 7.1}, "plasmonic_quality_−ε1/ε2_at_633_nm": 0.19, "colour_CIELAB": {"L*": 70, "a*": 4, "b*": -1, "C*": 5}, "sunlight_absorbed_by_an_opaque_piece_percent": 44, "daylight_through_a_10_nm_film_percent": 43, "width_of_hyperbolic_range_eV": 0.0, "absorption_of_a_small_sphere_in_water_um2_per_um3": {"400 to 700 nm": 25, "700 to 1350 nm": 9.5}, "mean_interband_ε2_from_800_to_2500_nm": 23}, "ground_state": {"method": "r²SCAN", "program": "dft", "energy_above_hull_meV_per_atom": 0, "magnetic_order": "none"}, "notes_on_the_results": {"notes": ["The free electrons' plasma energy is 3.44 eV (3.5 along a, 3.2 along b and 3.6 along c). The plasmon is given for light polarised along c, where the crystal conducts best. That polarisation's ε₁ first rises through zero at 2.36 eV, but with an ε₂ of 8.9 that is too damped to count as a plasmon. The lowest zero that is sharp, or has little loss, is the plasmon at 11.49 eV.", "Up to 8 eV, the mean ε₂ of the transitions between bands has a local peak of 10 at 6.3 eV. For light polarised along c, the ε₂ of the transitions between bands is already over 1 at 0.3 eV, the lowest energy that is looked at, so no onset is given. A clear window, in which it stays under 1 just above the plasmon, is looked for only where the plasmon lies under 5 eV.", "Between 0.5 and 5 eV, a small sphere of it in water absorbs with its most prominent peak at 3.92 eV, where its cross-section for each volume is 48 μm² per μm³ and ε is 0.29 + 5.9i for the polarisation that absorbs most. The sphere's plasmon needs ε₁ near −3.5 and a small ε₂.", "From 5.79 eV to 6.09 eV, ε₁ is negative for one polarisation and positive for another, and that is the widest of several such stretches. But to count as hyperbolic it has to be larger in size than ε₂ in both, and no such range is 0.05 eV wide. Within that stretch it comes nearest at 5.96 eV, where ε is 0.81 + 7.8i along a, 0.06 + 7.8i along b and −0.47 + 8.3i along c."]}, "run_times": {"this_property": ["r²SCAN single point with independent-particle optics (12 atoms, 270 k-points, 135-point k-mesh for the optics, 183 bands, k·p interpolation between the k-points): 2.2 min on 4 vCPUs (AMD EPYC)."]}}